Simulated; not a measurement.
{"formula": "NiCr11S16", "space_group": "P-1", "property": "magnetic moments under pressure", "method": {"name": "r²SCAN, from cells of slightly less and more volume with the shape and atoms relaxed, at 0 K", "program": "dft", "known_error": "In our tests of r²SCAN on three strongly magnetic metals, the net moment's fall with pressure was within 12% of the measured one in two of them, but three times too small in YFe₂, and in 29 crystals whose d ln m/d ln V was 1 or more, another meta-GGA found no magnetic order in half, and typically differed by a factor of two in the rest."}, "notes": ["r²SCAN can give V, Cr or Mn moments that are too large, or that the real metal lacks, and may then make it far too soft. In one test, on ten metals in which a third or more of the atoms were of those elements and had at least 1 μB, three bulk moduli were 24 to 43% below the measured ones, and the rest within 18%.", "The remaining notes are on the crystal's structure and ground state.", "Without a U, r²SCAN can turn an insulating sulfide or selenide with moments into a metal, as r²SCAN did GaV₄S₈ in our tests, though most such metals had no gap in HSE06 either.", "r²SCAN can give a metal moments that are too large, or that the real one lacks, and can choose the wrong order.", "r²SCAN's large moments on Cr made several metals' volumes over 5% too large in our tests."], "caution": "The crystal's structure or ground state is in some doubt; see the notes after the results.", "structure": {"cell": {"a": 6.958, "b": 8.177, "c": 8.278, "alpha": 93.2, "beta": 91.05, "gamma": 90.55}, "sites": [["Ni", "1a", 0, 0, 0], ["Cr", "1h", 0.5, 0.5, 0.5], ["Cr", "2i", 0.0107, 0.7499, 0.7325], ["Cr", "2i", 0.2404, 0.0027, 0.5156], ["Cr", "2i", 0.2463, 0.7524, 0.2488], ["Cr", "2i", 0.2591, 0.4898, 0.9817], ["Cr", "2i", 0.4859, 0.7669, 0.767], ["S", "2i", 0.0095, 0.7028, 0.0283], ["S", "2i", 0.0014, 0.7973, 0.4541], ["S", "2i", 0.2409, 0.9613, 0.796], ["S", "2i", 0.2419, 0.0459, 0.2198], ["S", "2i", 0.2556, 0.5498, 0.7055], ["S", "2i", 0.2591, 0.4492, 0.2783], ["S", "2i", 0.4916, 0.7055, 0.0425], ["S", "2i", 0.4933, 0.8003, 0.4694]], "relaxed_in": "r²SCAN", "starting_structure": "a calculated one from the Materials Project"}, "values": {"log_moment_slope_with_log_volume": 0.47, "hydrostatic_bulk_modulus_GPa": 80.0}, "ground_state": {"method": "r²SCAN", "program": "dft", "energy_above_hull_meV_per_atom": 12, "magnetic_order": "ferrimagnetic", "kind_of_order_is_decided_in_this_method": false}, "notes_on_the_results": {"notes": ["With 2% less and more volume (steps of 0.02 in ln V), and the shape and atoms relaxed, in the same magnetic order, the pressure changes by +1.67 and −1.53 GPa, which is a bulk modulus of 80.0 GPa. Each 1% of volume changes a by 0.29%, b by 0.38% and c by 0.32%, and the angles too.", "The integral of the spin density's size, which is 1.39 μB per atom, changes by −0.96% when squeezed and by +0.92% when stretched, so d ln m/d ln V is 0.47. The net moment doesn't change.", "The remaining notes are on the crystal's structure and ground state.", "The magnetic order is undecided, since the lowest states are too close to rank with confidence.", "The ground state's Fermi level lies about 0.6 eV above a gap of about 0.3 eV, with 3 electrons between them for every 28 atoms."]}, "run_times": {"this_property": ["r²SCAN relaxation in a fixed cell, 9 runs (28 atoms, 180 k-points, spin-polarised): from 2.4 min (4 steps) to 9.8 min (5 steps) on 16 vCPUs, summing to 57 min."]}}